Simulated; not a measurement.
{"material": "amorphous SiO₂/largely crystalline HfO₂ with an oxide layer of 75% Ta and 25% V", "family": "dipole layers between amorphous silica and largely crystalline hafnia", "design": {"dopant": "Ta", "codopant": "V", "share": 25}, "added_cations_1e14_per_cm2": {"Ta": 5.44, "V": 1.81}, "method": "Learned potentials made this structure. NEP89 quenched the two films, and PET-MAD relaxed them, and then, with every mass set to 25 u, melted the middle of the stack at 5000 K, held it at 3200 K for 4.5 ps, cooled it to 1400 K in 9 ps and then to 100 K, and relaxed it. r²SCAN at 500 eV (PAW, Γ point, dipole correction) then relaxed it for up to 12 steps, towards 0.12 eV/Å. Atoms tagged 0 stayed where the potentials put them, and those tagged 2 moved as one body. The undoped stacks' and crystalline oxides' values were calculated beforehand in the DFT code, with the same PAW files. A threshold shift is the vacuum step of a blank, which is the same stack with a layer of HfO₂, less this stack's.", "check_against_measurements": "This method missed its check: for six elements, differences between mean shifts were 0.32 V off, where 0.25 was allowed and predicting no change gives 0.44. That supports a large change's direction, and not its size. The other quantities are unchecked. No measured shift was compared for V.", "limits": "There is no silicon channel, gate metal or fixed charge, and the layer was put at the interface by hand. The potentials have no explicit long-range electrostatics. PET-MAD's energies favour large dipoles more than r²SCAN's do, so it probably exaggerates differences between layers. The slab's free faces can set its gap. The melt's height is fixed by an assumed volume for each oxide, which the added thickness mostly repeats.", "note": "This is one small glass. Its step scatters from glass to glass by 0.6 to 1.2 V, depending on the layer, so only the mean of many is a prediction. A state's shares are as the DFT code divides it among the atoms, and another division would give other shares.", "zero_of_the_shifts": "The blank only adds HfO₂ to HfO₂, which should shift nothing, yet its vacuum step lies 0.26 ± 0.05 V from that of the stack with no layer, for an unknown cause. So the zero of these shifts is unsure by about that much, and those from the blank were mostly more negative than the measured ones. This layer's mean shift is negative from the blank and positive from the stack with no layer, so the calculation doesn't show which way it moves a threshold.", "threshold_shift_of_all_cells_V": {"mean": -0.199, "standard_error": 0.051, "cells": 126, "mean_from_the_stack_with_no_layer": 0.058}, "r2SCAN": {"vacuum_step_hafnia_less_silica_eV": 0.266, "slab_gap_eV": 2.316, "highest_filled_state_shares": {"Si": 0.0, "O": 0.95, "Hf": 0.05, "Ta": 0.0, "V": 0.0}, "lowest_empty_state_shares": {"Si": 0.0, "O": 0.28, "Hf": 0.03, "Ta": 0.02, "V": 0.67}, "threshold_shift_V": -0.663, "largest_force_left_eV_per_angstrom": 0.102, "dopants": {"Ta": {"effective_coordination_number": 4.74, "oxygen_bond_angstrom": 1.919, "share_of_its_oxygens_on_Si": 0.37, "share_of_its_oxygens_on_Hf": 0.48}, "V": {"effective_coordination_number": 3.66, "oxygen_bond_angstrom": 1.721, "share_of_its_oxygens_on_Si": 0.0, "share_of_its_oxygens_on_Hf": 0.78}}, "Si_O_Si_bridges": 42, "oxygens_on_one_Si": 12, "O_O_bonds": 0}, "structure_from_the_learned_potentials": {"cell_angstrom": [10.5, 10.5, 31.0], "elements": "Si O O Si Si Si Si O O Si Si O Si O O O O O O Si O O Si O O O O Si O Si O Si O O O O O O Si O O O Si O Si O Si Si O Si O Si Si O O Si O O O O O O O Si O Si O O O O O O O O O O Hf O O O O O O Hf Hf O Hf Hf Hf Hf O Hf O O Hf Hf Hf O O O O O O Hf Hf O O O O O O O Hf O O Hf O O O O O Hf O Hf O O O O O O O Hf O Hf O Hf Hf O O O Hf O Hf Hf O O O Ta O O Ta O O O O O V O V O Ta O O O O O Ta Ta O Ta O O", "tags": "1110011111001010100011011001101010001010101110000111001010011011011101011112112112111111121112112111212211211121221112212111221212211211211122111111111111111111111111111111", "positions_angstrom": [[8.997, 1.734, 13.555], [4.278, 4.345, 10.895], [2.688, 5.6, 16.075], [3.596, 3.694, 6.714], [5.059, 10.08, 8.534], [8.888, 4.349, 12.054], [1.941, 6.713, 12.064], [9.86, 1.012, 12.365], [8.757, 3.297, 13.265], [10.339, 8.199, 13.275], [6.963, 6.134, 8.301], [6.933, 4.547, 8.592], [9.378, 10.345, 11.309], [4.485, 0.013, 5.323], [5.752, 5.823, 12.708], [4.47, 0.942, 7.837], [3.959, 2.456, 12.833], [0.477, 1.61, 7.981], [4.698, 9.013, 7.386], [1.615, 8.083, 7.172], [4.505, 6.851, 10.694], [10.106, 5.776, 9.436], [4.222, 6.594, 6.666], [10.424, 4.27, 11.513], [7.973, 3.782, 10.837], [10.227, 4.294, 7.323], [6.672, 10.283, 8.7], [2.378, 9.35, 12.928], [9.503, 10.431, 16.991], [5.058, 1.201, 6.32], [8.419, 5.819, 12.596], [3.952, 9.093, 5.922], [10.004, 0.009, 9.834], [4.401, 7.62, 5.386], [2.312, 8.982, 5.963], [0.42, 6.954, 7.1], [0.583, 6.781, 12.953], [8.428, 6.353, 7.598], [4.328, 3.205, 9.754], [5.656, 6.439, 7.409], [9.722, 8.868, 11.93], [4.059, 3.789, 8.261], [3.7, 1.286, 11.751], [3.404, 1.956, 10.308], [7.236, 3.264, 9.509], [4.502, 2.638, 5.87], [7.608, 0.792, 7.801], [0.862, 3.185, 7.798], [8.03, 2.126, 8.673], [5.658, 7.932, 10.42], [9.625, 1.626, 15.019], [0.686, 4.867, 10.224], [9.959, 5.845, 7.839], [2.048, 3.235, 6.697], [7.758, 10.434, 11.329], [10.395, 0.1, 8.234], [6.812, 7.205, 9.527], [1.39, 3.783, 9.224], [3.802, 5.15, 6.065], [2.276, 8.268, 11.729], [2.52, 0.317, 12.273], [8.996, 0.065, 7.372], [5.808, 2.252, 16.311], [4.431, 5.666, 11.785], [0.916, 9.347, 7.973], [10.076, 1.398, 16.533], [5.819, 2.581, 9.853], [4.784, 9.21, 9.869], [6.688, 1.162, 6.485], [1.8, 5.916, 10.679], [2.917, 7.122, 7.581], [6.399, 8.313, 11.836], [3.958, 0.05, 21.511], [1.412, 3.525, 21.231], [3.971, 4.336, 17.688], [6.791, 0.18, 25.677], [0.342, 3.771, 19.612], [3.936, 2.552, 21.223], [8.721, 5.957, 24.037], [8.871, 4.576, 18.985], [1.195, 1.302, 16.548], [9.985, 3.916, 23.295], [10.442, 5.538, 20.682], [7.649, 2.955, 19.851], [6.208, 4.5, 16.496], [7.51, 8.398, 16.852], [8.978, 6.636, 19.698], [4.618, 3.674, 19.595], [0.246, 2.256, 22.368], [5.318, 5.757, 24.546], [9.164, 7.394, 21.767], [5.684, 2.228, 22.58], [3.707, 7.505, 22.278], [3.631, 9.348, 24.505], [5.164, 6.837, 21.16], [10.39, 5.84, 22.73], [7.657, 7.535, 23.33], [3.939, 5.176, 20.757], [6.332, 3.574, 18.415], [4.522, 7.937, 16.58], [6.703, 4.758, 25.52], [5.691, 10.236, 17.063], [0.423, 7.458, 23.801], [5.551, 9.799, 24.486], [6.141, 8.077, 18.207], [6.452, 8.38, 21.936], [7.465, 2.623, 23.587], [6.243, 6.045, 22.756], [3.165, 10.262, 16.028], [0.954, 8.55, 16.778], [2.043, 2.42, 23.421], [0.841, 4.832, 18.029], [2.795, 0.492, 23.249], [6.116, 7.828, 24.657], [7.021, 6.764, 19.699], [5.891, 9.971, 20.924], [3.073, 10.003, 18.673], [6.436, 0.212, 22.869], [4.677, 4.044, 23.523], [9.535, 2.479, 20.623], [3.564, 6.488, 25.048], [2.99, 4.06, 22.44], [7.15, 9.556, 19.366], [9.397, 8.268, 16.493], [8.6, 9.214, 23.948], [9.944, 0.748, 23.392], [5.266, 4.12, 14.758], [8.956, 2.344, 25.626], [0.459, 4.059, 15.654], [1.892, 5.583, 23.014], [4.511, 1.234, 24.073], [9.116, 10.248, 19.197], [7.578, 0.953, 13.649], [8.233, 0.873, 24.507], [3.652, 8.877, 13.813], [10.193, 9.272, 22.742], [8.357, 4.0, 24.722], [4.92, 8.393, 19.852], [1.468, 0.755, 21.543], [6.645, 1.429, 20.861], [2.514, 7.616, 23.804], [1.51, 9.547, 23.553], [2.686, 0.967, 19.98], [2.139, 3.692, 16.878], [5.64, 6.117, 17.604], [6.265, 3.838, 20.966], [9.34, 6.363, 17.039], [7.077, 6.874, 13.533], [9.817, 2.581, 17.648], [3.171, 5.934, 12.782], [6.481, 10.176, 12.749], [2.206, 2.722, 18.872], [6.886, 6.128, 15.127], [4.733, 1.54, 18.883], [2.932, 6.772, 18.482], [1.003, 9.236, 13.803], [3.738, 6.276, 17.22], [6.385, 8.746, 14.185], [6.003, 1.271, 17.728], [7.622, 1.349, 18.436], [9.652, 4.515, 16.86], [5.09, 0.427, 11.768], [9.469, 10.001, 21.056], [0.728, 0.27, 18.976], [5.233, 0.524, 14.354], [3.068, 2.548, 15.498], [4.61, 2.407, 14.611], [1.718, 10.103, 17.393], [8.039, 3.963, 16.118], [4.634, 9.399, 15.37], [9.165, 7.984, 14.388], [9.522, 8.319, 18.758]]}, "structure_after_r2SCAN": {"cell_angstrom": [10.5, 10.5, 31.0], "elements": "Si O O Si Si Si Si O O Si Si O Si O O O O O O Si O O Si O O O O Si O Si O Si O O O O O O Si O O O Si O Si O Si Si O Si O Si Si O O Si O O O O O O O Si O Si O O O O O O O O O O Hf O O O O O O Hf Hf O Hf Hf Hf Hf O Hf O O Hf Hf Hf O O O O O O Hf Hf O O O O O O O Hf O O Hf O O O O O Hf O Hf O O O O O O O Hf O Hf O Hf Hf O O O Hf O Hf Hf O O O Ta O O Ta O O O O O V O V O Ta O O O O O Ta Ta O Ta O O", "tags": "1110011111001010100011011001101010001010101110000111001010011011011101011112112112111111121112112111212211211121221112212111221212211211211122111111111111111111111111111111", "positions_angstrom": [[9.12, 1.674, 13.581], [4.336, 4.354, 10.887], [2.841, 5.52, 16.121], [3.596, 3.694, 6.714], [5.059, 10.08, 8.534], [8.936, 4.297, 12.064], [2.014, 6.703, 12.06], [9.98, 0.986, 12.368], [8.836, 3.23, 13.267], [10.446, 8.192, 13.307], [6.963, 6.134, 8.301], [6.933, 4.547, 8.592], [9.464, 10.326, 11.327], [4.485, 0.013, 5.323], [5.814, 5.821, 12.738], [4.47, 0.942, 7.837], [4.129, 2.452, 12.814], [0.477, 1.61, 7.981], [4.698, 9.013, 7.386], [1.615, 8.083, 7.172], [4.555, 6.847, 10.719], [10.129, 5.785, 9.434], [4.222, 6.594, 6.666], [10.461, 4.251, 11.501], [7.998, 3.764, 10.845], [10.227, 4.294, 7.323], [6.672, 10.283, 8.7], [2.496, 9.327, 12.96], [9.793, 10.328, 17.02], [5.058, 1.201, 6.32], [8.491, 5.769, 12.608], [3.952, 9.093, 5.922], [10.055, -0.002, 9.839], [4.401, 7.62, 5.386], [2.312, 8.982, 5.963], [0.42, 6.954, 7.1], [0.671, 6.773, 12.962], [8.428, 6.353, 7.598], [4.347, 3.206, 9.757], [5.656, 6.439, 7.409], [9.809, 8.857, 11.966], [4.059, 3.789, 8.261], [3.82, 1.275, 11.76], [3.446, 1.948, 10.328], [7.25, 3.266, 9.513], [4.502, 2.638, 5.87], [7.608, 0.792, 7.801], [0.862, 3.185, 7.798], [8.03, 2.126, 8.673], [5.681, 7.946, 10.422], [9.794, 1.558, 15.031], [0.711, 4.878, 10.224], [9.959, 5.845, 7.839], [2.048, 3.235, 6.697], [7.852, 10.424, 11.337], [10.395, 0.1, 8.234], [6.823, 7.215, 9.513], [1.39, 3.783, 9.224], [3.802, 5.15, 6.065], [2.369, 8.259, 11.748], [2.662, 0.297, 12.314], [8.996, 0.065, 7.372], [5.918, 2.162, 16.32], [4.501, 5.658, 11.804], [0.916, 9.347, 7.973], [10.28, 1.32, 16.535], [5.836, 2.579, 9.84], [4.779, 9.206, 9.864], [6.688, 1.162, 6.485], [1.832, 5.922, 10.67], [2.917, 7.122, 7.581], [6.442, 8.332, 11.815], [4.168, -0.134, 21.526], [1.597, 3.269, 21.247], [4.199, 4.22, 17.63], [6.966, -0.052, 25.702], [0.524, 3.573, 19.649], [4.108, 2.347, 21.24], [8.896, 5.724, 24.062], [9.052, 4.403, 19.023], [1.4, 1.273, 16.579], [10.16, 3.684, 23.32], [10.633, 5.329, 20.708], [7.795, 2.808, 19.884], [6.328, 4.379, 16.544], [7.753, 8.318, 16.894], [9.236, 6.492, 19.667], [4.724, 3.503, 19.586], [0.405, 2.023, 22.389], [5.493, 5.525, 24.571], [9.36, 7.194, 21.793], [5.854, 2.012, 22.606], [3.867, 7.315, 22.277], [3.806, 9.116, 24.53], [5.322, 6.65, 21.19], [10.563, 5.614, 22.76], [7.832, 7.303, 23.356], [4.099, 4.976, 20.781], [6.48, 3.43, 18.443], [4.681, 7.85, 16.589], [6.878, 4.526, 25.546], [5.898, 10.131, 17.034], [0.598, 7.225, 23.826], [5.726, 9.567, 24.511], [6.372, 7.951, 18.239], [6.633, 8.162, 21.952], [7.64, 2.391, 23.612], [6.395, 5.829, 22.764], [3.34, 10.231, 16.072], [1.192, 8.454, 16.807], [2.218, 2.188, 23.446], [1.028, 4.662, 18.087], [2.97, 0.259, 23.274], [6.291, 7.595, 24.682], [7.299, 6.64, 19.658], [6.105, 9.785, 20.956], [3.244, 9.883, 18.688], [6.611, -0.02, 22.894], [4.852, 3.811, 23.548], [9.692, 2.277, 20.636], [3.739, 6.256, 25.074], [3.159, 3.821, 22.484], [7.365, 9.437, 19.388], [9.632, 8.15, 16.563], [8.774, 8.982, 23.973], [10.118, 0.516, 23.417], [5.457, 4.049, 14.75], [9.13, 2.112, 25.651], [0.607, 3.996, 15.697], [2.066, 5.35, 23.039], [4.686, 1.002, 24.098], [9.325, 10.145, 19.264], [7.716, 0.871, 13.695], [8.408, 0.64, 24.532], [3.76, 8.828, 13.847], [10.372, 9.04, 22.78], [8.532, 3.767, 24.747], [5.14, 8.219, 19.857], [1.662, 0.528, 21.592], [6.866, 1.241, 20.898], [2.689, 7.383, 23.829], [1.684, 9.314, 23.578], [2.88, 0.816, 20.046], [2.331, 3.617, 16.891], [5.816, 6.019, 17.626], [6.396, 3.64, 20.991], [9.547, 6.27, 17.244], [7.174, 6.822, 13.578], [9.989, 2.476, 17.664], [3.226, 5.905, 12.779], [6.574, 10.144, 12.753], [2.544, 2.635, 18.905], [7.019, 6.058, 15.153], [4.962, 1.364, 18.908], [3.145, 6.624, 18.547], [1.112, 9.23, 13.824], [3.924, 6.204, 17.238], [6.514, 8.688, 14.188], [6.196, 1.16, 17.728], [7.809, 1.232, 18.415], [9.81, 4.408, 16.924], [5.217, 0.425, 11.734], [9.666, 9.826, 21.1], [0.934, 0.254, 19.027], [5.343, 0.454, 14.329], [3.189, 2.531, 15.42], [4.757, 2.358, 14.601], [1.875, 10.044, 17.431], [8.184, 3.902, 16.181], [4.771, 9.335, 15.404], [9.317, 7.932, 14.449], [9.778, 8.25, 18.814]]}, "run_times": ["melt and quench of 2 cells with the learned potential PET-MAD, 64 runs (172 atoms): 2,149 to 5,078 s each on 4 vCPUs (AMD EPYC, Intel Xeon).", "r²SCAN relaxation, 128 runs (172 atoms): 144 to 738 s each on 16 vCPUs (AMD EPYC, Intel Xeon).", "HSE06 single point, 4 runs (172 atoms): 580 to 1,245 s each on 16 vCPUs (AMD EPYC, Intel Xeon)."]}